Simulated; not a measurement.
{"formula": "KHgF2", "space_group": "Pm", "property": "relaxed structure and formation energy", "method": {"name": "r²SCAN", "program": "dft", "known_error": "On oxides and halides in our tests, it missed measured formation enthalpies by 0.07 eV per atom and volumes by 1% on average. Its competing phases and elements may have used any of our builds. Put on one zero, their energies agreed within 0.13 meV per atom in nine of ten, but about one magnetic run in fifty ended in another state."}, "notes": ["A learned potential took the relaxation's first steps, and DFT finished it. No distortion of lower symmetry was looked for, except any that an order of spins or orbitals brings, so the crystal may be unstable against one.", "The values with spin–orbit coupling rest on a further run, with no atom moved. All the others leave it out.", "The hull is built from a list of measured and predicted phases of these elements, in the same method. Most of those were relaxed by a learned potential and then loosely by DFT, which in a few left the potential's cell as it was.", "A label such as K1 counts that element's sites, in the structure's order.", "The formation energy is relative to bcc K, solid Hg and F₂ molecules.", "Our list of phases has no other structure of this formula, so none was compared.", "The gap of a halide in r²SCAN is typically 25 to 35% too narrow, by our tests."], "values": {"formation_energy_eV_per_atom": -2.08, "energy_above_hull_meV_per_atom": 63, "cohesive_energy_eV_per_atom": 2.85, "band_gap_eV": 2.9, "gap_is_direct": false, "least_direct_gap_eV": 3.66, "density_g_per_cm3": 5.03, "volume_Å3_per_atom": 22.9, "magnetic_order": "none", "formation_energy_with_spin_orbit_eV_per_atom": -2.077, "band_gap_with_spin_orbit_eV": 2.9, "least_direct_gap_with_spin_orbit_eV": 3.67, "dimensions_of_bonding": 3, "is_polar": true, "nearest_neighbours_Å": {"Hg–F": 2.11, "K–F": 2.55}, "neighbours": {"K1": "5 F (1 at 2.57, 2 at 2.59 and 2 at 2.63 Å) [distorted KF₅ square pyramid]", "K2": "6 F at 2.55 to 2.70 Å", "Hg1": "3 F (1 at 2.12 and 2 at 2.52 Å) and 1 Hg at 2.54 Å [HgF₃, with angles of 82 and 93°]", "Hg2": "3 F (1 at 2.11 and 2 at 2.59 Å) and 1 Hg at 2.54 Å [HgF₃, with angles of 84 and 90°]", "F1": "1 Hg at 2.12 Å and 2 K at 2.55 Å", "F2": "1 Hg at 2.11 Å and 3 K (1 at 2.57 and 2 at 2.70 Å)", "F3": "2 Hg at 2.52 Å and 3 K (2 at 2.63 and 1 at 2.66 Å)", "F4": "3 K (1 at 2.57 and 2 at 2.59 Å) and 2 Hg at 2.59 Å"}, "shortest_distances_of_other_pairs_Å": {"K–Hg": 3.5, "K–K": 3.67}, "lowest_mixture_of_other_formulas": [{"formula": "HgF", "space_group": "I4/mmm", "share_of_atoms": 0.5, "formation_energy_eV_per_atom": -1.358, "structure_is_from": "the Materials Project"}, {"formula": "KF", "space_group": "Fm-3m", "share_of_atoms": 0.5, "formation_energy_eV_per_atom": -2.929, "structure_is_from": "the Materials Project"}], "energy_above_that_mixture_meV_per_atom": 63}, "structure": {"cell": {"a": 6.757, "b": 3.667, "c": 7.584, "beta": 102.83}, "sites": [["K", "1a", 0, 0, 0], ["K", "1b", 0.4332, 0.5, 0.8454], ["Hg", "1a", -0.0016, 0, 0.5268], ["Hg", "1a", 0.6656, 0, 0.2917], ["F", "1a", 0.3194, 0, 0.6113], ["F", "1a", 0.3893, 0, 0.0954], ["F", "1b", 0.03, 0.5, 0.7593], ["F", "1b", 0.7673, 0.5, 0.0871]], "relaxed_in": "r²SCAN", "before_relaxation": {"source": "a calculated one from the Alexandria database", "space_group": "Pm", "cell": {"a": 6.757, "b": 3.803, "c": 7.644, "beta": 102.21}, "sites": [["K", "1a", 0, 0, 0], ["K", "1b", 0.4389, 0.5, 0.8507], ["Hg", "1a", 0.0088, 0, 0.5316], ["Hg", "1a", 0.6699, 0, 0.2982], ["F", "1a", 0.3356, 0, 0.6177], ["F", "1a", 0.39, 0, 0.1014], ["F", "1b", 0.0313, 0.5, 0.7608], ["F", "1b", 0.7747, 0.5, 0.0933]]}}, "notes_on_the_results": {"notes": ["Through its 3 F, each Hg shares corners with 2 Hg (Hg–F–Hg 90 to 93°). That count leaves out K.", "No moments survive from a start with parallel spins.", "The band gap is indirect, from the zone-boundary point k = (0.5, 0.5, −0.5) to the zone-boundary point k = (0.5, 0, 0). The least direct gap lies at the zone-boundary point k = (0.5, 0, 0). Here k is in the reciprocal axes of the conventional cell."]}, "run_times": {"relaxation_and_ground_state": ["The learned potential PET-MAD, first guess at the structure, which DFT may not use (8 atoms): 8 s on 4 vCPUs (AMD EPYC).", "r²SCAN single point, 3 runs (8 atoms): from 8 s (36 k-points) to 25 s (210 k-points) on 4 vCPUs (Intel Xeon), summing to 53 s.", "r²SCAN relaxation (8 atoms, 48 k-points, 6 steps): 24 s on 4 vCPUs (Intel Xeon).", "r²SCAN single point with band energies, 3 runs (8 atoms, 48 k-points): from 14 s (bands at 10 k-points) to 37 s (bands at 126 k-points) on 4 vCPUs (Intel Xeon), summing to 70 s.", "r²SCAN+SOC single point with band energies (8 atoms, 36 k-points, bands at 13 k-points): 10 s on 16 vCPUs (Intel Xeon).", "Together these used 13 vCPU-minutes."]}}